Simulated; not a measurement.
{"formula": "Rb2AgTaS4", "space_group": "Fddd", "property": "vacancy", "of": {"defect": "Ag vacancy", "charge": 0}, "method": {"name": "r²SCAN+rVV10 supercell, relaxed in a fixed cell", "program": "dft", "known_error": "In 25 pure metals the vacancy's energy was 0.3 eV from the measured one on average and up to 1.1 eV off, and five vacancies other than O's in compounds with a gap were 0.2 to 1.1 eV too low; no alloy or metallic compound was checked, and of magnetic compounds only two oxides, whose O vacancies were 0.3 and 0.9 eV too high."}, "notes": ["It is in a supercell of 64 atoms that repeats every 11.8 Å.", "In the compound the chemical potential of Ag is at most its element's, and wherever it is lower, the vacancy costs less by as much.", "This functional tends to spread holes that may really be localised, with a distortion and a deep level, and no starting structure was made to localise a single one.", "Only the neutral defect was calculated, though in a crystal with a gap a charged one may cost less.", "The values leave out spin–orbit coupling.", "The remaining notes are on the crystal's structure and ground state.", "r²SCAN+rVV10 puts Cu's and Ag's filled d levels too high, so such a compound's gap is typically 0.6 to 1.1 eV too narrow, and can close."], "structure": {"origin_choice": 2, "cell": {"a": 5.923, "b": 13.451, "c": 23.282}, "sites": [["Rb", "16g", 0.125, 0.125, 0.4443], ["Ag", "8a", 0.125, 0.125, 0.125], ["Ta", "8b", 0.125, 0.125, 0.625], ["S", "32h", 0.09, 0.274, 0.9322]], "relaxed_in": "r²SCAN+rVV10", "starting_structure": "a measured one from the Crystallography Open Database"}, "values": {"formation_energy_with_its_atom_put_in_its_element_eV": 1.57, "the_same_with_no_atom_moved_eV": 1.73, "element_as": "fcc Ag (space group Fm-3m)", "change_of_net_moment_muB": null}, "ground_state": {"method": "r²SCAN+rVV10", "program": "dft", "energy_above_hull_meV_per_atom": 0, "magnetic_order": "none"}, "notes_on_the_results": {"notes": ["Relaxing moves the nearest atoms: 4 S by 0.05 Å inwards; 2 Ta by 0.03 Å inwards.", "It has no moment in this cell, where both spins share an odd number of electrons equally, though a lone vacancy would have at least one unpaired. The crystal's gap in r²SCAN+rVV10 is 2.81 eV, and the vacancy leaves 1.0 holes in the valence band or near it. Electrons or holes crowd the band of so small a cell, and an estimate of that, 0.05 eV, has been taken off the energy.", "A learned potential (PET-OMat) gave DFT its first guess, and found no other low minimum by pushing the atoms around this vacancy."]}, "run_times": {"this_property": ["The learned potential PET-OMat, relaxations of a supercell with a vacancy (63 atoms, 1 defect position): 33 s on 16 vCPUs (Intel Xeon).", "r²SCAN+rVV10 relaxation in a fixed cell, 2 runs (6 k-points, 5 steps): 32 s (63 atoms) and 38 s (64 atoms) on 16 vCPUs (Intel Xeon).", "r²SCAN+rVV10 single point, 4 runs (63 atoms): from 24 s (6 k-points) to 35 s (6 k-points, spin-polarised) on 16 vCPUs (Intel Xeon), summing to 2.0 min.", "r²SCAN+rVV10 single point, 2 runs (16 atoms): 20 s (24 k-points) and 28 s (32 k-points) on 4 vCPUs.", "Together these used 63 vCPU-minutes.", "Its runs, timed or not, include those on the perfect crystal, but not any shared ones behind its element's energy."]}}